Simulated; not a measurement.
{"formula": "Ca2MnSbO6", "space_group": "P2_1/m", "property": "barrier to an ion's migration", "of": {"ion": "Ca", "charge": 2, "mechanism": "vacancy", "path": "the easiest"}, "method": {"name": "HSE06 in a supercell, on paths from nudged elastic bands in the learned potential PET-OMat", "program": "The DFT code, with UPET 0.3.1 and ASE 3.30 for the paths", "known_error": "In our tests on 21 barriers of charged defects in insulators, nearly all of them vacancies, HSE06 missed the measured one by 0.16 eV on average and was too low in 17, where r²SCAN missed by 0.13 eV; none of those tests was on a magnet."}, "notes": ["The barrier is the least energy, above the lowest form of one isolated vacancy, at which the hops that were found join into an endless path. The energy to make the vacancy, its binding to other defects, and zero-point motion are left out.", "The potential's own figures and the size corrections come from structures that the learned potential PET-OMat relaxed and DFT didn't. The potential was trained on PBE, and has no notion of charge.", "Each energy has its own size correction, for the strain between the defect and its periodic copies, which the potential finds in a cell of 320 atoms. By a sum over point charges, the charge's interaction with its copies makes the barrier too high by about 1.3 eV divided by the static permittivity, which wasn't calculated.", "HSE06 samples the supercell's whole zone with a mesh of 9 k-points.", "An element's sites are numbered in the order in which the structure lists them.", "The search follows a limited number of forms and hops, and can miss a lower path.", "Fixed settings of the search for hops, unless a run says otherwise: BFGS relaxes the defect's forms to 0.015 eV/Å or for 150 steps, whichever comes first. Each hop is first relaxed halfway along, in up to 5 of the roomiest ways past the atoms in between. Only hops that may bear on a barrier, and a few more, get a band, by one of those ways. Another way gets one only if its middle lies below that band's top, so a lower way can be missed. A band starts with 5 to 9 images between its ends, and has springs of 1 eV/Å² and the improved tangent. FIRE moves it to 0.3 eV/Å or for 25 steps, and then, with its top image climbing and looser limits for the others, to 0.04 eV/Å or for 80 steps. A band that passes a resting place is split there. A top image that hasn't settled is then moved on its own, by BFGS. A hop is given up if its ends relax to other places, if over 0.12 eV/Å is left on its top image, or if an atom jumps over 2.2 Å between images. In a larger cell BFGS relaxes each form and saddle to 0.01 eV/Å or for 110 steps, with a saddle kept from moving along its unstable mode, or along its band if none is found. It counts as lost there if its fastest atom's distance to one of its 4 nearest neighbours changes by over 0.3 Å. Any band still running 120 minutes into the search is stopped, and so is any relaxation at 180 minutes.", "Fixed settings of the denser bands in PET-OMat: up to 12 hops that still have no saddle, and may decide the easiest path or the barrier that was asked for, get such bands from two starts, and keep the lower. Those have 7 to 35 images between their ends, whatever number the run has set, and springs of 5 eV/Å². FIRE moves them whole for up to 250 steps, and only then do their top images climb, by BFGS. They are given up 220 minutes into the search, and in this potential the search's other two limits on time are 180 minutes longer than usual.", "Fixed settings of DFT's correction of a hop: it takes up to 10 quasi-Newton steps, which start from the potential's force constants and move no atom over 0.2 Å. They end once the next is predicted to change the energy by under 0.02 eV, or 0.06 after the last that is allowed, and that change is added. A saddle whose first forces reach 0.15 eV/Å (rms) is also tested by a step off it, if any step is left. HSE06 takes its own such steps after the semilocal functional's, from that one's geometry and force constants wherever it has settled the cell.", "The values leave out spin–orbit coupling.", "The remaining notes are on the crystal's structure and ground state.", "A real form can lie above another if it is made at high pressure or temperature. DFT can also misrank two forms, as r²SCAN puts rutile above anatase, and hcp Co above bcc.", "In our tests on oxides, the gap in r²SCAN with a U missed measured ones by 0.5 eV on average, and was about as often too wide as too narrow.", "r²SCAN+U can choose the wrong magnetic order, or give one to a crystal that really has none."], "caution": "Some of these results are doubtful; see the notes after them.", "structure": {"cell": {"a": 5.525, "b": 7.615, "c": 5.613, "beta": 93.96}, "sites": [["Ca", "2e", 0.0205, 0.25, 0.56], ["Ca", "2e", 0.5081, 0.25, 0.0388], ["Mn", "2a", 0, 0, 0], ["Sb", "2d", 0.5, 0, 0.5], ["O", "2e", 0.6018, 0.25, 0.4625], ["O", "2e", 0.9194, 0.25, 0.9653], ["O", "4f", 0.1977, 0.0473, 0.2966], ["O", "4f", 0.32, 0.0497, 0.7787]], "relaxed_in": "r²SCAN+U (U = 1.7 eV on Mn)", "starting_structure": "a calculated one from the Materials Project"}, "values": {"barrier_eV": 2.38, "path_crosses_the_crystal": "along b", "hops_calculated_in_DFT": [{"between": "Ca1 and Ca1", "length_Å": 3.87, "saddle_above_the_lowest_form_eV": 2.38}], "energy_above_the_lowest_form_eV": {"Ca2": 0.0, "Ca1": 0.04}, "neighbours_of_the_moving_ion": {"at_the_limiting_saddle": "4 O at 2.18 to 2.28 Å, 2 more O at 2.92 Å and 2 Sb at 2.97 Å", "nearest_other_atom_there": "Mn at 3.02 Å", "nearest_O_there_had_they_not_moved": "1.67 to 2.31 Å", "nearest_O_when_it_is_on_its_lattice_site": "8 at 2.34 to 2.71 Å"}, "size_correction_in_the_barrier_eV": 0.08, "by_the_learned_potential_alone": {"barrier_eV": 2.3, "energies_along_the_limiting_hop_without_size_correction_eV": [0.03, 0.34, 0.98, 1.77, 2.22, 1.72, 0.94, 0.33, 0.03], "limiting_hop_bows_by_Å": 0.1}}, "ground_state": {"method": "r²SCAN+U", "program": "dft", "energy_above_hull_meV_per_atom": 14, "magnetic_order": "antiferromagnetic"}, "notes_on_the_results": {"notes": ["The supercell has 80 atoms and repeats every 9.5 Å, with the crystal's lattice held. The vacancy is made by removing Ca²⁺, against a uniform background charge, so no polaron goes with it. The lattice is r²SCAN+U's, and HSE06's own could give another barrier. The potential has no notion of charge, so its own energies may be those of another charge.", "As the potential relaxes it, without DFT, the vacancy is lowest at Ca2. It is 0.03 eV higher at Ca1.", "For comparison, r²SCAN+U by the DFT code puts the limiting saddle 2.48 eV above the same form of the vacancy, with the same correction for the cell's size, where HSE06 has 2.38.", "The supercell's net moment is 0.0 μB with the vacancy at rest, and 0.0 at the saddle. Each was started from one pattern of spins, and other states of the spins or orbitals, which weren't searched, could shift the barrier.", "On the vacancy as r²SCAN+U had relaxed it, HSE06 found forces of 0.11 eV/Å (rms), and took 1 step, which moved atoms by up to 0.03 Å. On the saddle as r²SCAN+U had relaxed it, HSE06 found forces of 0.16 eV/Å (rms), and took 1 step, which moved atoms by up to 0.05 Å.", "Of 14 candidate hops, the potential has a finished band for 6. The search dropped 8 of the 14 beforehand, for lying over about 5 eV halfway or for sliding to another resting place. With no correction for the cell's size, it has the limiting hop's top at 2.22 eV. The lowest hops that this calculation left to the potential are one from Ca2 to Ca1, of 3.93 Å along [101], with its top at 1.99 eV; one from Ca2 to Ca1, of 3.67 Å along [101], at 2.83 eV; one from Ca2 to Ca2, of 3.83 Å, at 3.12 eV.", "HSE06's barrier was sought only for the easiest path. In the semilocal functional, the easiest path takes 2.48 eV, and joining hops into one network in all three directions takes 3.49 eV, by a calculation that rests partly on structures which only the potential relaxed.", "To the potential this lattice is squeezed, with a mean pressure of 5.7 GPa, which can shift its own values. PET-OMat learned the oxides and fluorides of Mn with a Hubbard U. PET-OMat takes no spins as input, and learned mostly from parallel ones.", "In the supercell the potential has 2.22 eV for the saddle that limits its own easiest path, and on the same structures, with no atom moved, a second potential, MACE-MPA-0, has 2.19 eV.", "The remaining notes are on the crystal's structure and ground state.", "Another structure of this formula, one from the Materials Project in space group P-1, lies 13 meV per atom below the crystal."]}, "run_times": {"this_property": ["HSE06 single point, 2 runs (40 atoms, 4 k-points, spin-polarised): 20 to 23 s each on 16 vCPUs (AMD EPYC).", "HSE06 single point, 7 runs (79 atoms, 9 k-points, spin-polarised, charged cell): 3.1 to 5.0 min each on 32 vCPUs (AMD EPYC), summing to 26 min.", "r²SCAN+U single point (40 atoms, 4 k-points, spin-polarised): 14 s on 4 vCPUs (AMD EPYC).", "r²SCAN+U single point, 9 runs (79 atoms, 9 k-points, spin-polarised, charged cell): 41 to 65 s each on 16 vCPUs (AMD EPYC), summing to 7.0 min.", "The learned potential PET-OMat, relaxations and nudged elastic bands for a vacancy's hops, then single points of the smaller cell in MACE-MPA-0 (79 atoms, at least 6 paths, minima and saddles relaxed again with 319 atoms): 8.0 min on 16 vCPUs (AMD EPYC).", "The learned potential PET-OMat, finite-difference Hessian to precondition DFT's steps, 3 runs (79 atoms): 64 to 65 s each on 4 vCPUs (AMD EPYC), summing to 3.2 min.", "Together these used 18 vCPU-hours."]}}